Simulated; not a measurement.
{"formula": "C6H10N3O11P2Tb", "space_group": "C2/c", "property": "band gap under pressure", "method": {"name": "r²SCAN+rVV10, from cells of slightly less and more volume with the shape and atoms relaxed, at 0 K", "program": "our DFT code", "known_error": "In our tests of r²SCAN on nine mostly stiff crystals without moments, the gap's dE/d ln V was on average 1.0 eV from the measured one and its dE/dP 7 meV per GPa, though a soft crystal's error per GPa can be many times that; none of those tests used our PAW files with 4f in the core."}, "notes": ["With 4f held in the core, the band edges are those of the other electrons, and the real crystal may have a 4f level between them.", "The remaining notes are on the crystal's structure and ground state.", "Tb is calculated as trivalent, with its 4f electrons held in the core, so their moment and levels are left out. Its PAW file is pslibrary's, regenerated with an added f projector that was set by agreement with VASP.", "Tb's filled 4f level can really lie above the anions' bands, and narrow the gap greatly.", "The gap in r²SCAN+rVV10 is usually too narrow, unless a real 4f level lies inside it."], "structure": {"cell": {"a": 13.523, "b": 10.637, "c": 9.899, "beta": 107.71}, "sites": [["Tb", "4e", 0, 0.1369, 0.25], ["C", "8f", 0.141, 0.2368, 0.9259], ["C", "8f", 0.1776, 0.2549, 0.6963], ["C", "8f", 0.1821, 0.2361, 0.0841], ["P", "8f", 0.1529, 0.0985, 0.6188], ["O", "4e", 0, 0.5364, 0.25], ["O", "8f", 0.063, 0.3589, 0.3481], ["O", "8f", 0.0768, 0.0323, 0.677], ["O", "8f", 0.1178, 0.2233, 0.15], ["O", "8f", 0.1252, 0.1134, 0.4605], ["O", "8f", 0.2392, 0.4729, 0.3227], ["N", "4e", 0, 0.4209, 0.25], ["N", "8f", 0.2172, 0.2501, 0.8507], ["H", "8f", 0.086, 0.3151, 0.8965], ["H", "8f", 0.0969, 0.1496, 0.8936], ["H", "8f", 0.106, 0.31, 0.6655], ["H", "8f", 0.1833, 0.4345, 0.3528], ["H", "8f", 0.2341, 0.3029, 0.656]], "relaxed_in": "r²SCAN+rVV10", "starting_structure": "a measured one from the Crystallography Open Database"}, "values": {"gap_slope_with_pressure_meV_per_GPa": -119, "gap_slope_with_log_volume_eV": 3.88, "least_direct_gap_slope_with_log_volume_eV": 3.16, "hydrostatic_bulk_modulus_GPa": 32.7}, "ground_state": {"method": "r²SCAN+rVV10", "program": "our DFT code", "energy_above_hull_meV_per_atom": 304, "band_gap_eV": 3.76, "magnetic_order_without_4f_moments": "none"}, "notes_on_the_results": {"notes": ["With 2% less and more volume (steps of 0.02 in ln V), and the shape and atoms relaxed, the pressure changes by +0.68 and −0.62 GPa, which is a bulk modulus of 32.7 GPa. Each 1% of volume changes a by 0.25%, b by 0.45% and c by 0.23%, and the angles too.", "The r²SCAN+rVV10 gap changes by −78 meV when squeezed and by +77 meV when stretched, so dE/d ln V is 3.88 eV and dE/dP is −118.9 meV per GPa.", "The least direct gap changes by −64 meV when squeezed and by +62 meV when stretched, so its dE/d ln V is 3.16 eV and its dE/dP is −96.9 meV per GPa."]}, "run_times": {"this_property": ["Our DFT code, r²SCAN+rVV10 relaxation in a fixed cell, 9 runs (66 atoms, 60 k-points): from 27 s (4 steps) to 3.0 min (8 steps) on 16 vCPUs, summing to 13 min.", "Our DFT code, r²SCAN+rVV10 single point with band energies, 3 runs (66 atoms, 18 k-points, bands at 24 k-points): 24 to 33 s each on 16 vCPUs (Intel Xeon), summing to 84 s.", "Together these used 4.0 vCPU-hours."]}}